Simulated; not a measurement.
{"formula": "MnNbF6", "space_group": "P-1", "property": "Raman spectrum", "method": {"name": "harmonic modes at Γ, from force constants by displacements in r²SCAN+U", "program": "The DFT code, with our own scripts for the modes and their symmetries", "known_error": "In our tests on 11 magnets with a gap, ten of them with a U, half of 62 measured Raman lines were met within 1.2%, and nine in ten within 3.8%."}, "notes": ["Only a few kinds of bond are examined in naming a mode's motion, so it may also stretch others.", "Scattering by magnons is left out.", "The remaining notes are on the crystal's structure and ground state.", "r²SCAN+U can choose the wrong magnetic order, or give one to a crystal that really has none."], "caution": "The crystal's structure or ground state is in some doubt; see the notes after the results.", "values": {"lines_allowed_by_symmetry": 9, "strongest_line_cm-1": null, "strongest_line_percent_of_area": null, "strongest_line_efficiency_1e-9_per_cm_per_sr": null, "total_efficiency_1e-9_per_cm_per_sr": null, "lines": [{"frequency_cm-1": 87, "symmetry": "Ag", "kinetic_energy_and_motion": "F 100%"}, {"frequency_cm-1": 96, "symmetry": "Ag", "kinetic_energy_and_motion": "F 100%"}, {"frequency_cm-1": 171, "symmetry": "Ag", "kinetic_energy_and_motion": "F 100%"}, {"frequency_cm-1": 190, "symmetry": "Ag", "kinetic_energy_and_motion": "F 100%"}, {"frequency_cm-1": 219, "symmetry": "Ag", "kinetic_energy_and_motion": "F 100%"}, {"frequency_cm-1": 233, "symmetry": "Ag", "kinetic_energy_and_motion": "F 100%"}, {"frequency_cm-1": 349, "symmetry": "Ag", "kinetic_energy_and_motion": "F 100%; stretches Nb–F and Mn–F"}, {"frequency_cm-1": 381, "symmetry": "Ag", "kinetic_energy_and_motion": "F 100%; stretches Nb–F"}, {"frequency_cm-1": 626, "symmetry": "Ag", "kinetic_energy_and_motion": "F 100%; stretches Nb–F and Mn–F"}], "optical_modes_by_where_symmetry_allows_them": {"Raman": "9Ag", "infrared": "12Au"}}, "structure": {"cell": {"a": 5.231, "b": 5.313, "c": 5.599, "alpha": 64.14, "beta": 64.56, "gamma": 62.1}, "sites": [["Mn", "1a", 0, 0, 0], ["Nb", "1h", 0.5, 0.5, 0.5], ["F", "2i", 0.1546, 0.3672, 0.7414], ["F", "2i", 0.2592, 0.8629, 0.2631], ["F", "2i", 0.3635, 0.7398, 0.7521]], "relaxed_in": "r²SCAN+U (U = 1.7 eV on Mn)", "starting_structure": "a measured one from the Crystallography Open Database"}, "ground_state": {"method": "r²SCAN+U", "program": "dft", "energy_above_hull_meV_per_atom": 0, "magnetic_order": "antiferromagnetic", "kind_of_order_is_decided_in_this_method": false}, "notes_on_the_results": {"notes": ["The lines' areas aren't calculated. The DFT code gives a magnet's only in a GGA, and in PBEsol without a U this one has no gap, or almost none.", "A separate calculation of its harmonic spectrum, by frozen waves, found no imaginary mode at its own wavevectors.", "The remaining notes are on the crystal's structure and ground state.", "The crystal's relaxation began in space group R-3 with 8 atoms in the primitive cell, and didn't keep that symmetry.", "The magnetic order is undecided, since the lowest states are too close to rank with confidence.", "The gap depends on the order: in r²SCAN+U and on the same k-points, another state, with a net moment of 4.0 μB per formula unit, has a gap that is 0.12 eV narrower.", "The crystal has moments on Nb, which has no U, and in our tests on such compounds the gap in r²SCAN+U was typically a third of HSE06's."]}, "run_times": {"this_property": ["r²SCAN+U finite-difference Γ-point phonons with their ground state (16 atoms, 96 k-points, spin-polarised): 35 min on 16 vCPUs (AMD EPYC).", "PBEsol single point (16 atoms, 48 k-points, spin-polarised): 10 s on 4 vCPUs (Intel Xeon).", "Together these used 9.4 vCPU-hours."]}}